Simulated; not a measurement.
{"formula": "K2Be3SiAs4", "space_group": "C222", "property": "effective masses", "method": {"name": "r²SCAN without spin–orbit coupling or phonons, as the bare bands' conductivity masses, averaged over each edge's carriers at 300 K", "program": "The DFT code and BoltzTraP2 26.3.1", "known_error": "In our tests against HSE06 with spin–orbit coupling, r²SCAN's mean masses were 8% off for the electrons of 12 semiconductors and 13% off for the holes of nine, which were mostly too light."}, "notes": ["A carrier's mass is the harmonic mean over directions.", "The distance to the next band is the least at one k-point, among the states within 0.1 eV of the edge.", "The remaining notes are on the crystal's structure and ground state.", "The gap in r²SCAN is typically 20 to 30% too narrow, by our tests."], "structure": {"cell": {"a": 5.342, "b": 14.302, "c": 5.344}, "sites": [["K", "4k", 0.25, 0.25, 0.2538], ["Be", "2a", 0, 0, 0], ["Be", "2b", 0, 0.5, 0], ["Be", "2c", 0.5, 0, 0.5], ["Si", "2d", 0, 0, 0.5], ["As", "8l", 0.2484, 0.4027, 0.752]], "relaxed_in": "r²SCAN", "starting_structure": "a calculated one, made by putting other elements into a structure from the Materials Project or the Crystallography Open Database and relaxing it with the learned potential PET-OMat"}, "values": {"electron_mass_mₑ": 0.53, "electron_masses_by_direction_mₑ": {"along a": 0.35, "along c": 0.36, "along b": 27}, "electron_density_of_states_mass_mₑ": 1.0, "effective_density_of_conduction_states_at_300_K_per_cm3": 2.7e+19, "conduction_bottom_at": "Γ", "distance_to_the_next_conduction_band_eV": 0.12, "hole_mass_mₑ": 0.4, "hole_masses_by_direction_mₑ": {"along c": 0.26, "along a": 0.27, "along b": 18}, "hole_density_of_states_mass_mₑ": 3.1, "effective_density_of_valence_states_at_300_K_per_cm3": 1.4e+20, "valence_top_at": "Γ", "distance_to_the_next_valence_band_eV": 0.0}, "ground_state": {"method": "r²SCAN", "program": "dft", "energy_above_hull_meV_per_atom": 2, "magnetic_order": "none"}, "run_times": {"this_property": ["r²SCAN single point with band energies (10 atoms, 75 k-points, bands at 60 k-points): 16 s on 4 vCPUs (Intel Xeon).", "r²SCAN single point with band energies, 5 runs (10 atoms, 75 k-points): from 7 s (bands at 241 k-points) to 19 s (bands at 320 k-points) on 16 vCPUs, summing to 60 s.", "BoltzTraP2, band interpolation and Boltzmann transport (10 atoms, 4 bands, 792 irreducible k-points): 27 s on 4 vCPUs (Intel Xeon).", "Together these used 19 vCPU-minutes."]}}